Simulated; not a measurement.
{"formula": "GeSi3", "space_group": "P-4m2", "property": "a dopant's or impurity's charge states, levels and formation energy", "of": {"defect": "Mn on Ge's site"}, "series": ["Guests on Ge's site in GeSi3 (P-4m2)", "Mn on Ge's site in different crystals"], "results": {"r²SCAN": {"method": {"name": "r²SCAN supercell at one k-point, searched from several starting structures in PBEsol, corrected for its size, and set against HSE06's band edges, with the energies of the states that are stable or nearly so from a larger supercell of 96 atoms at four k-points", "program": "VASP 6.6.1 for the supercells and the alignment of the band edges, and our DFT code for the host's permittivities, gap in HSE06 and competing phases, with our own scripts for the search, the relaxations and the size correction", "known_error": "As it's run here, against 45 measured levels of 3d metals on a site (19 in Si or Ge), this method was 0.21 eV off on average, or 17% of the gap (101% at worst), and mostly too high, where guessing mid-gap is 24% off. Any that it didn't find in the gap (8) count as at its edge. That missed our pass mark, since it often mistook the change from one guest to another. As it's run here, 30 levels of 3d metals were 0.19 eV from measured ones on average, or 22% of their mean depth, and mostly too high. Any that it didn't find in the gap (1) count as at its edge. For impurities of all sorts it missed our pass mark in Ge, since it lacked over a fifth of the levels and it often mistook the change from one guest to another: 29 levels were 24% of the gap off on average, and mostly too high. The tests of the method as it's run here weren't blind: the calculation, and our rules for which values count, were refined after results on those cases had been seen, though nothing was fitted to them. With earlier builds and no larger supercell, a blind test passed our mark on 28 levels of Ti to Cu, nearly all in tetrahedral semiconductors, whose depths were 0.18 eV from measured ones on average (21% of the mean depth), though both in gaps of over 3.5 eV were 0.8 eV too high. Formation energies were checked only for 8 interstitial 3d metals in Si, and were 0.43 eV (16%) from measured ones on average, and mostly too low.", "formation_energies": "They are VASP's, all raised by 0.02 eV, which is our DFT code's difference from it on single points at a charge of 0, each with its own elements. That is because VASP's PAW files here are lighter."}, "values": {"host_band_gap_in_HSE06_eV": 0.92, "stable_charges": [1, 0, -1], "transition_levels": [{"charges": "+1/0", "above_valence_band_eV": 0.18, "below_conduction_band_eV": 0.74}, {"charges": "0/-1", "above_valence_band_eV": 0.69, "below_conduction_band_eV": 0.24}], "formation_energy_with_fermi_level_at_valence_band_top_eV": {"+1": 2.51, "0": 2.69, "-1": 3.38, "-2": 4.69}, "formation_energy_with_fermi_level_in_mid_gap_eV": 2.69, "growth_for_these_energies": {"favours_the_defect": "most", "chemical_potentials_from_elements_at_0_K_eV": {"Mn": -0.83, "Ge": 0.0}, "in_equilibrium_with": ["the phases into which the crystal would decompose, in its place", "elemental Ge", "elemental Si", "solid Mn₄Si₇ from our own calculations"]}, "unpaired_electrons": {"+1": 2, "0": 3, "-1": 4}, "capture_of_a_carrier": {"check_of_the_relaxation_energy": {"method": "r²SCAN in VASP, on its own structures, corrected for each cell's size", "in_the_first_supercell_at_one_k_point_eV": 0.1, "in_96_atoms_with_four_k_points_eV": 0.09}, "charge_before": -1, "captures": "hole", "zero_phonon_line_eV": 0.69, "relaxation_energy_eV": 0.1, "mean_phonon_energy_meV": 28, "huang_rhys_factor": 3.5, "classical_barrier_to_nonradiative_capture_eV": 0.91, "emission_peak_if_radiative_eV": 0.59, "emission_width_at_300_K_eV": 0.17}}, "bader_charges": {"method": "Bader's partition of r²SCAN's density in our DFT code, on VASP's structures and spins, in units of e. They are usually much smaller than formal charges.", "doubt": "For this defect, or for many in silicon, our DFT code warned of the partition, or left some electrons in basins without a nucleus. So all these charges may be far off.", "by_the_cell's_charge": {"+1": {"guest": 0.39, "atom_that_it_replaces": -0.38, "nearest_neighbours": [{"element": "Si", "count": 4, "mean_charge": -0.03, "in_the_perfect_crystal": 0.17}]}, "0": {"guest": 0.44, "atom_that_it_replaces": -0.38, "nearest_neighbours": [{"element": "Si", "count": 4, "mean_charge": -0.04, "in_the_perfect_crystal": 0.17}]}, "−1": {"guest": 0.49, "atom_that_it_replaces": -0.38, "nearest_neighbours": [{"element": "Si", "count": 4, "mean_charge": 0.02, "in_the_perfect_crystal": 0.17}]}}}, "second_code": {"method": "Our DFT code repeated the stable states in r²SCAN as single points on VASP's structures and spins, with its own PAW files and its own energies of the elements. It then searched each for a lower electronic state, with the spin free and the atoms held. The structures, the band edges, any change in a larger supercell and any hydrogen-like estimate are taken from the first calculation, so those aren't checked.", "levels_above_valence_band": {"(+1/0)": {"VASP_eV": 0.18, "dft_eV": 0.19, "difference_as_percent_of_the_gap": 0.9}, "(0/−1)": {"VASP_eV": 0.69, "dft_eV": 0.68, "difference_as_percent_of_the_gap": -0.8}}, "formation_energy_from_the_elements_in_mid_gap": {"VASP_eV": 1.84, "dft_eV": 1.86, "difference_as_percent": 0.9}, "search_by_charge": {"+1": "It found no state more than 0.05 eV lower.", "0": "It found no state more than 0.05 eV lower.", "−1": "It found no state more than 0.05 eV lower."}}}, "HSE06": {"method": {"name": "HSE06 supercell at one k-point, with the atoms relaxed from where r²SCAN left them after a search in PBEsol, and corrected for its size, with r²SCAN's changes of energy in a larger supercell of 96 atoms at four k-points", "program": "Our DFT code, after the semilocal runs in VASP 6.6.1, with our own scripts for the search, the relaxations and the size correction", "known_error": "As it's run here, against 45 measured levels of 3d metals on a site (19 in Si or Ge), this method was 0.18 eV off on average, or 16% of the gap (101% at worst), where guessing mid-gap is 24% off. Any that it didn't find in the gap (7) count as at its edge. That missed our pass mark, since it often mistook the change from one guest to another. As it's run here, 30 levels of 3d metals were 0.18 eV from measured ones on average, or 21% of their mean depth. Any that it didn't find in the gap (5) count as at its edge. For impurities of all sorts it missed our pass mark in Ge, since it lacked over a fifth of the levels and it often mistook the change from one guest to another: 30 levels were 24% of the gap off on average, and mostly too high. The tests of the method as it's run here weren't blind: the calculation, and our rules for which values count, were refined after results on those cases had been seen, though nothing was fitted to them."}, "values": {"host_band_gap_eV": 0.91, "stable_charges": [1, 0, -1], "transition_levels": [{"charges": "+1/0", "above_valence_band_eV": 0.06, "below_conduction_band_eV": 0.86}, {"charges": "0/-1", "above_valence_band_eV": 0.54, "below_conduction_band_eV": 0.38}], "capture_of_a_carrier": {"check_of_the_relaxation_energy": {"method": "r²SCAN in VASP, on its own structures, corrected for each cell's size", "in_the_first_supercell_at_one_k_point_eV": 0.1, "in_96_atoms_with_four_k_points_eV": 0.09}, "charge_before": -1, "captures": "hole", "zero_phonon_line_eV": 0.54, "relaxation_energy_eV": 0.12, "mean_phonon_energy_meV": 30, "huang_rhys_factor": 4.0, "classical_barrier_to_nonradiative_capture_eV": 0.36, "emission_peak_if_radiative_eV": 0.42, "emission_width_at_300_K_eV": 0.2}}}, "DD-RSH-CAM": {"method": {"name": "DD-RSH-CAM supercell at one k-point, with the atoms relaxed from where r²SCAN left them after a search in PBEsol, and corrected for its size, with r²SCAN's changes of energy in a larger supercell of 96 atoms at four k-points", "program": "Our DFT code, after the semilocal runs in VASP 6.6.1, with our own scripts for the search, the relaxations and the size correction", "known_error": "As it's run here, against 42 measured levels of 3d metals on a site (19 in Si or Ge), this method was 0.23 eV off on average, or 19% of the gap (89% at worst), where guessing mid-gap is 24% off. Any that it didn't find in the gap (7) count as at its edge. That missed our pass mark, since it often mistook the change from one guest to another. It gave no value for 3 more. As it's run here, 27 levels of 3d metals were 0.44 eV from measured ones on average, or 51% of their mean depth. We count that as a miss. Any that it didn't find in the gap (7) count as at its edge. It gave no value for 3 more, which may be the harder ones. For impurities of all sorts it missed our pass mark in Ge, since it lacked over a fifth of the levels and it often mistook the change from one guest to another: 30 levels were 23% of the gap off on average, and mostly too high. The tests of the method as it's run here weren't blind: the calculation, and our rules for which values count, were refined after results on those cases had been seen, though nothing was fitted to them."}, "values": {"host_band_gap_eV": 0.86, "stable_charges": [1, 0, -1], "transition_levels": [{"charges": "+1/0", "above_valence_band_eV": 0.05, "below_conduction_band_eV": 0.81}, {"charges": "0/-1", "above_valence_band_eV": 0.48, "below_conduction_band_eV": 0.38}], "capture_of_a_carrier": {"check_of_the_relaxation_energy": {"method": "r²SCAN in VASP, on its own structures, corrected for each cell's size", "in_the_first_supercell_at_one_k_point_eV": 0.1, "in_96_atoms_with_four_k_points_eV": 0.09}, "charge_before": -1, "captures": "hole", "zero_phonon_line_eV": 0.48, "relaxation_energy_eV": 0.09, "mean_phonon_energy_meV": 32, "huang_rhys_factor": 3.0, "classical_barrier_to_nonradiative_capture_eV": 0.39, "emission_peak_if_radiative_eV": 0.38, "emission_width_at_300_K_eV": 0.17}}}}, "agreement": "The functionals r²SCAN, HSE06 and DD-RSH-CAM agree that this defect can turn positive (a donor level) or negative (an acceptor level), and that it is stable at a charge of +1, 0 and −1. A level counts here however deep it is, and needn't dope the crystal. Of the levels that can be compared, (0/−1) differs most: r²SCAN, HSE06 and DD-RSH-CAM put it 75%, 59% and 56% of the way up their gaps, and differ by 19% of the gap. These results aren't independent: the hybrids start from r²SCAN's structures and spins, or from each other's, and try no other charge, and r²SCAN takes HSE06's band edges.", "formation_energy_from_the_elements_in_mid_gap": {"about": "The guest comes from its element at 0 K, and any atom that it replaces returns to its own, so no compound limits their chemical potentials. The Fermi level is in the middle of HSE06's gap, and each method has its own lowest charge there. The elements have r²SCAN's structures and magnetic orders in each method, but for weak moments and moves worth under 0.05 eV, and any change that r²SCAN found in a larger supercell is added in each. Unless it's noted otherwise, the r²SCAN and rev-vdW-DF2 values are VASP's, shifted by our DFT code's difference from it on single points in r²SCAN. The HSE06 value comes from the same code and supercells as its levels, with no dispersion forces. The rev-vdW-DF2 value comes from single points in VASP on r²SCAN's structures and spins, at each charge within 0.5 eV of the lowest in r²SCAN. HSE06's and rev-vdW-DF2's formation energies haven't been checked against measurements. HSE06's value rests on elemental Mn, and a hybrid is poorly suited to a magnetic metal.", "r²SCAN": {"program": "VASP, shifted towards our DFT code", "charge": 0, "energy_eV": 1.86}, "HSE06": {"program": "our DFT code", "charge": 0, "energy_eV": 1.79, "by_charge_with_fermi_level_at_valence_band_top_eV": {"+1": 1.74, "0": 1.79, "−1": 2.33}}, "rev-vdW-DF2": {"program": "VASP, shifted towards our DFT code", "charge": 0, "energy_eV": 1.96}, "agreement": {"on_the_sign": "they agree", "spread_eV": 0.17, "spread_as_percent_of_the_mean_size": 9}}, "explaining_quantities": {"about": "These are for the first supercell, and the charges that came out stable, except those whose energy is only an estimate. Each functional relaxes from the last one's structure, and stops once it's predicted to gain under 8 meV more (16 in r²SCAN, after its first step), so distances may be a few hundredths of an Å off its own minimum, or still the last one's. One k-point can split bonds that should be equal, by as much as 6% for a soft centre in a narrow gap, and so a splitting of that size doesn't show a real distortion. A guest's move off its site may be false too. Orbitals are Kohn–Sham ones at the supercell's one k-point, which misses the band edges, and count from that functional's own valence-band top with no correction for the cell's charge, so they aren't transition levels. The nearest atoms needn't all be bonded.", "host_band_edges_on_r²SCAN's_structure_with_the_mean_potentials_aligned": {"r²SCAN": {"valence_band_top_eV": 0.0, "conduction_band_bottom_eV": 0.57}, "HSE06": {"valence_band_top_eV": -0.23, "conduction_band_bottom_eV": 0.69}}, "host_static_permittivity_in_r²SCAN_principal_values": [12.4, 12.4, 12.4], "r²SCAN": {"moments_and_shares": "within VASP's atomic spheres", "nearest_atoms_of_the_replaced_atom_Å": {"Si": [2.39, 2.39, 2.4, 2.4]}, "by_charge": {"+1": {"nearest_atoms_Å": {"Si": [2.4, 2.4, 2.4, 2.41]}, "guest_off_its_site_Å": 0.08, "largest_move_of_a_host_atom_Å": 0.06, "the_cell's_moment_μB": 2, "moment_on_the_guest_μB": 3.21, "highest_filled_orbital": {"eV": -0.34, "percent_on_the_guest": 15}, "lowest_empty_orbital": {"eV": 0.13, "percent_on_the_guest": 29}}, "0": {"nearest_atoms_Å": {"Si": [2.39, 2.4, 2.4, 2.4]}, "guest_off_its_site_Å": 0.06, "largest_move_of_a_host_atom_Å": 0.15, "the_cell's_moment_μB": 3, "moment_on_the_guest_μB": 3.4, "highest_filled_orbital": {"eV": -0.11, "percent_on_the_guest": 25}, "lowest_empty_orbital": {"eV": 0.45, "percent_on_the_guest": 32}}, "-1": {"nearest_atoms_Å": {"Si": [2.39, 2.4, 2.4, 2.4]}, "guest_off_its_site_Å": 0.02, "largest_move_of_a_host_atom_Å": 0.11, "the_cell's_moment_μB": 4, "moment_on_the_guest_μB": 3.63, "highest_filled_orbital": {"eV": 0.25, "percent_on_the_guest": 31}, "lowest_empty_orbital": {"eV": 0.8, "percent_on_the_guest": 28}}}}, "HSE06": {"moments_and_shares": "Hirshfeld's and Voronoi's, in our DFT code", "nearest_atoms_of_the_replaced_atom_Å": {"Si": [2.39, 2.39, 2.4, 2.4]}, "by_charge": {"+1": {"nearest_atoms_Å": {"Si": [2.48, 2.48, 2.49, 2.5]}, "guest_off_its_site_Å": 0.04, "largest_move_of_a_host_atom_Å": 0.11, "the_cell's_moment_μB": 2, "moment_on_the_guest_μB": 3.77, "highest_filled_orbital": {"eV": -0.32, "percent_on_the_guest": 7}, "lowest_empty_orbital": {"eV": 0.38, "percent_on_the_guest": 16}}, "0": {"nearest_atoms_Å": {"Si": [2.44, 2.44, 2.45, 2.45]}, "guest_off_its_site_Å": 0.05, "largest_move_of_a_host_atom_Å": 0.15, "the_cell's_moment_μB": 3, "moment_on_the_guest_μB": 3.87, "highest_filled_orbital": {"eV": -0.17, "percent_on_the_guest": 13}, "lowest_empty_orbital": {"eV": 0.71, "percent_on_the_guest": 18}}, "-1": {"nearest_atoms_Å": {"Si": [2.43, 2.43, 2.44, 2.44]}, "guest_off_its_site_Å": 0.03, "largest_move_of_a_host_atom_Å": 0.13, "the_cell's_moment_μB": 4, "moment_on_the_guest_μB": 4.1, "highest_filled_orbital": {"eV": 0.14, "percent_on_the_guest": 17}, "lowest_empty_orbital": {"eV": 1.05, "percent_on_the_guest": 17}}}}, "DD-RSH-CAM": {"moments_and_shares": "Hirshfeld's and Voronoi's, in our DFT code", "nearest_atoms_of_the_replaced_atom_Å": {"Si": [2.39, 2.39, 2.4, 2.4]}, "by_charge": {"+1": {"nearest_atoms_Å": {"Si": [2.53, 2.53, 2.55, 2.55]}, "guest_off_its_site_Å": 0.05, "largest_move_of_a_host_atom_Å": 0.17, "the_cell's_moment_μB": 2, "moment_on_the_guest_μB": 4.18, "highest_filled_orbital": {"eV": -0.21, "percent_on_the_guest": 6}, "lowest_empty_orbital": {"eV": 0.35, "percent_on_the_guest": 14}}, "0": {"nearest_atoms_Å": {"Si": [2.51, 2.51, 2.51, 2.52]}, "guest_off_its_site_Å": 0.05, "largest_move_of_a_host_atom_Å": 0.19, "the_cell's_moment_μB": 3, "moment_on_the_guest_μB": 4.31, "highest_filled_orbital": {"eV": -0.13, "percent_on_the_guest": 8}, "lowest_empty_orbital": {"eV": 0.62, "percent_on_the_guest": 14}}, "-1": {"nearest_atoms_Å": {"Si": [2.47, 2.47, 2.5, 2.5]}, "guest_off_its_site_Å": 0.03, "largest_move_of_a_host_atom_Å": 0.15, "the_cell's_moment_μB": 4, "moment_on_the_guest_μB": 4.46, "highest_filled_orbital": {"eV": 0.11, "percent_on_the_guest": 14}, "lowest_empty_orbital": {"eV": 0.98, "percent_on_the_guest": 13}}}}}, "structure": {"host": {"relaxed_in": "r²SCAN", "relaxed_by": "our DFT code", "cell": {"a": 3.886, "c": 5.493}, "sites": [["Ge", "1a", 0, 0, 0], ["Si", "1c", 0.5, 0.5, 0.5], ["Si", "2g", 0, 0.5, 0.2549]], "starting_structure": "an ordered model of a disordered alloy, made by putting other elements into a structure from the Materials Project or the Crystallography Open Database and relaxing it with the learned potential PET-OMat"}, "defect_in_r²SCAN": {"supercell_vectors_Å": [[-3.886, -7.771, -5.493], [3.886, -7.771, 5.493], [-7.771, 3.886, 5.493]], "the_16_nearest_atoms_from_the_guest_by_charge_Å": {"+1": [["Si", -0.03, 1.98, 1.35], ["Si", 1.88, 0.0, -1.49], ["Si", -0.03, -1.99, 1.34], ["Si", -1.91, 0.0, -1.47], ["Si", 1.93, 1.93, 2.67], ["Si", 1.93, -1.95, 2.67], ["Ge", 3.83, -0.01, -0.05], ["Si", -1.98, 1.94, 2.69], ["Si", -1.98, -1.95, 2.68], ["Ge", -3.88, 0.0, -0.06], ["Ge", 0.0, 3.89, -0.1], ["Ge", -0.02, -3.9, -0.11], ["Si", 1.91, 1.95, -2.84], ["Si", 1.91, -1.96, -2.84], ["Si", -1.94, 1.96, -2.83], ["Si", -1.94, -1.96, -2.83]], "0": [["Si", 1.81, -0.02, -1.57], ["Si", -0.02, 1.9, 1.46], ["Si", -1.84, -0.02, -1.54], ["Si", -0.03, -1.92, 1.45], ["Ge", 3.74, -0.01, -0.05], ["Ge", 0.0, 3.79, -0.05], ["Ge", -3.81, -0.02, -0.08], ["Ge", -0.03, -3.83, -0.05], ["Si", 1.94, 1.96, 2.74], ["Si", 1.93, -1.97, 2.74], ["Si", -1.99, 1.94, 2.74], ["Si", -1.99, -1.97, 2.74], ["Si", 1.92, 1.94, -2.87], ["Si", -1.96, 1.95, -2.83], ["Si", 1.92, -1.98, -2.87], ["Si", -1.96, -1.99, -2.84]], "-1": [["Si", 0.0, 1.86, 1.51], ["Si", 1.94, -0.02, -1.41], ["Si", 0.01, -1.88, 1.49], ["Si", -1.94, -0.01, -1.41], ["Ge", -0.01, 3.79, 0.02], ["Ge", 0.01, -3.81, 0.02], ["Ge", 3.88, 0.0, 0.0], ["Ge", -3.88, -0.02, -0.02], ["Si", 1.96, 1.91, -2.75], ["Si", -1.97, 1.92, -2.75], ["Si", -1.96, -1.95, -2.75], ["Si", 1.97, -1.95, -2.76], ["Si", -1.95, -1.95, 2.79], ["Si", -1.95, 1.95, 2.8], ["Si", 1.96, 1.96, 2.8], ["Si", 1.96, -1.96, 2.8]]}}}, "notes": {"on all the methods": ["Charges from +3 to −3 were calculated, in a supercell of 48 atoms whose images lie 10.3 Å apart. There, at one mean-value k-point, away from Γ, VASP relaxed 53 defect structures with PBEsol, and then, with r²SCAN, the best at each charge that the defect held. A relaxation stops, often at its first step in the second functional, once it is predicted to gain under 4 meV more in the first or 8 meV in the second (16 after its first step), and that gain is counted. One that runs out of steps may have up to 50 meV left. The size correction (after Kumagai and Oba) uses a static permittivity of 12.4. Of the structures in PBEsol, 16 began from random distortions, at charges of +1, 0, −1 and −2. Where PBEsol left other forms near the best there, the lowest few were relaxed in r²SCAN too. Last, one in PBEsol began from the best structure of a nearby charge. That stage found no clearly lower state that is counted.", "Only the nearest neighbours are listed, so longer bonds may be left out.", "Every value leaves out spin–orbit coupling, which in r²SCAN narrows the host's gap by 0.04 eV (7%).", "The host was relaxed with its symmetry kept. On a coarser k-mesh that both codes took, VASP's gap with the supercell's PAW files differs from our DFT code's in HSE06 by +0.010 eV (+1.1%), and in DD-RSH-CAM by +0.031 eV (+3.5%).", "DD-RSH-CAM's share of exact exchange comes from the electronic permittivity in r²SCAN, and wasn't made self-consistent. Fitted to the screening in the random-phase approximation on r²SCAN's bands, its inverse range is 1.23 Å⁻¹.", "The search can still miss a lower structure. In 91 settled defects of a random sample, twelve further random starting structures at each charge that they held lowered the least energy at some Fermi level by over 0.1 eV in 11, in r²SCAN's first supercell. The median of those falls was 0.4 eV (17% of the gap), and the largest 1.9 eV. Counting unstable charges too, 27 of 424 states fell by over 0.1 eV. This record's values include no such further random structures.", "To scale any error here, 0.1 eV is 11% of this crystal's gap in HSE06. The tests and other runs of ours that the methods' notes cite mostly used earlier builds of the programs."], "on r²SCAN": ["Aligned by the mean electrostatic potential, HSE06's valence-band top lies 0.23 eV below r²SCAN's, and its conduction-band bottom 0.12 eV above r²SCAN's, whose gap is 0.57 eV with the supercell's settings. Unless it is said below, a deep level stays put while those edges move, so its depth changes by that edge's shift.", "With r²SCAN, VASP also relaxed the states that are stable or nearly so in a larger supercell, of 96 atoms whose images lie 13.5 Å apart, and corrected them likewise. That changed their energies by +0.15 eV at +1, +0.22 eV at 0 and +0.23 eV at −1. In that cell they and the perfect crystal were last relaxed with four k-points in place of one, which by itself changed their energies by up to 0.12 eV. The results include those changes, while the structures and the relaxation that follows a capture are the first cell's. Any other charge takes the change of the nearest one that was repeated. Counting from the valence-band top, the first cell alone gave (+1/0) at 0.11 eV; (0/−1) at 0.69 eV. A still larger cell might move the formation energy by up to as much again, either way.", "At a charge of +1, with two unpaired electrons and 81% of the atoms' spin on one Mn, it has 4 Si at 2.40 Å, where Ge had 4 Si at 2.39 Å. At a charge of 0, with three unpaired electrons and 87% of the atoms' spin on one Mn, it has 4 Si at 2.40 Å, where Ge had 4 Si at 2.39 Å. At a charge of −1, with four unpaired electrons and 91% of the atoms' spin on one Mn, it has 4 Si at 2.40 Å, where Ge had 4 Si at 2.39 Å.", "These energies put the crystal 8 meV per atom above its competing phases of other formulas, which is within the functional's error, so it is taken as level with them, which narrows the chemical potentials' range or fixes them.", "At a charge of −1 the defect can capture a hole from the valence-band top, which frees 0.69 eV. The atoms then move, by 2.1 amu^½ Å in mass-weighted distance, and give 0.10 eV to phonons, so the emission peaks at 0.59 eV. By the forces that set off that motion, the phonons' mean energy is 28 meV, and so the Huang–Rhys factor is 3.5. That makes the band 0.12 eV wide at half its height in the cold, and 0.17 eV at 300 K. The two states' parabolas cross 0.91 eV up, which is the classical barrier to capture without light. Any error in HSE06's gap passes into these energies. Stiff modes rule the phonons' mean energy, so the Huang–Rhys factor is a lower bound. This isn't the light of a transition within Mn's own d or f shells, which wasn't calculated. In our tests of an earlier version of this method in GaN, emission peaks were 0.15 to 0.9 eV too low, or 4 to 26% of its gap.", "Where Mn has a partly filled d or f shell, its levels are less sure, since r²SCAN misplaces such a shell.", "With the Fermi level at the valence-band top, the formation energy is 6.68 eV at a charge of −3. By these runs that charge is never stable, and in a larger cell the defect may not keep it.", "No formation energy is given at a charge of +3, where the spin that lay lowest in PBEsol had some of its charge in a band, so that the one that was kept may be an excited state.", "The level (+1/0) lies inside r²SCAN's own valence band, and would leave the gap if it moved with that edge to HSE06's.", "The chemical potentials rest on energies at 0 K in r²SCAN, by our DFT code, of the elements, the host and any competing phases, each relaxed within its symmetry and searched for lower magnetic states in small cells. Those phases were picked from lists of known and predicted crystals by earlier calculations and learned potentials' estimates, so one may have been missed. Unmeasured cells that seem to be only the host with a little of the guest weren't counted."], "on HSE06": ["Our DFT code then relaxed the perfect cell and eight of the defect's structures in HSE06, on the same lattice. The perfect cell's atoms hardly moved. The valence-band top and the gap of 0.91 eV are HSE06's by our DFT code for the crystal's own cell, whose atoms were relaxed likewise, but on a k-mesh and with its symmetry kept. That narrowed the gap by 0.01 eV.", "At each structure's end our DFT code searched for a lower electronic state, with the net spin free. The atoms were held in that search, so it can miss a state that is lower only once they have moved. For the states that count it found none more than 0.03 eV lower.", "With r²SCAN, VASP also relaxed the states that are stable or nearly so in a larger supercell, of 96 atoms whose images lie 13.5 Å apart, and corrected them likewise. That changed their energies by +0.15 eV at +1, +0.22 eV at 0 and +0.23 eV at −1. In that cell they and the perfect crystal were last relaxed with four k-points in place of one, which by itself changed their energies by up to 0.12 eV. HSE06 wasn't run in that cell, and its energies at those charges are given the same changes. Any other charge takes the change of the nearest one that was repeated.", "As the Fermi level rises through the gap, the defect's charge goes from +1 to 0, then −1. (+1/0) lies 0.06 eV above the valence-band top and 0.86 eV below the conduction-band bottom. (0/−1) lies 0.54 eV above the valence-band top and 0.38 eV below the conduction-band bottom.", "Counting from the valence-band top, the study from r²SCAN's energies, in HSE06's gap of 0.92 eV on r²SCAN's structure, has (+1/0) at 0.18 eV; (0/−1) at 0.69 eV.", "At a charge of +1, with two unpaired electrons and 68% of the atoms' spin on one Mn, it has 4 Si at 2.49 Å, where Ge had 4 Si at 2.39 Å. At a charge of 0, with three unpaired electrons and 82% of the atoms' spin on one Mn, it has 4 Si at 2.44 Å, where Ge had 4 Si at 2.39 Å. At a charge of −1, with four unpaired electrons and 89% of the atoms' spin on one Mn, it has 4 Si at 2.43 Å, where Ge had 4 Si at 2.39 Å.", "In HSE06 some of the charge is in a band at a charge of +3 and −3, so those are left out.", "The defect's own relaxation in HSE06 gained 0.10 eV at +1, 0.06 eV at 0, 0.04 eV at −1 and 0.03 eV at −2.", "At a charge of −1 the defect can capture a hole from the valence-band top, which frees 0.54 eV. The atoms then move, by 2.2 amu^½ Å in mass-weighted distance, and give 0.12 eV to phonons, so the emission peaks at 0.42 eV. By the forces that set off that motion, the phonons' mean energy is 30 meV, and so the Huang–Rhys factor is 4.0. That makes the band 0.14 eV wide at half its height in the cold, and 0.20 eV at 300 K. The two states' parabolas cross 0.36 eV up, which is the classical barrier to capture without light. Any error in HSE06's gap passes into these energies. Stiff modes rule the phonons' mean energy, so the Huang–Rhys factor is a lower bound. This isn't the light of a transition within Mn's own d or f shells, which wasn't calculated. This hybrid's light, as it's calculated here, wasn't checked against measurement.", "Where Mn has a partly filled d or f shell, its levels are less sure, since its starting structures and spins come from semilocal functionals, and a hybrid too can misplace such a shell.", "The level (+1/0) lies so near the valence-band top that the charge +1 may not be stable."], "on DD-RSH-CAM": ["Our DFT code then relaxed the perfect cell and eight of the defect's structures in DD-RSH-CAM, on the same lattice. The perfect cell's atoms hardly moved. The valence-band top and the gap of 0.86 eV are DD-RSH-CAM's by our DFT code for the crystal's own cell, whose atoms were relaxed likewise, but on a k-mesh and with its symmetry kept. That narrowed the gap by 0.03 eV. DD-RSH-CAM's share of exact exchange falls from 100% at short range to 8% at long range, which is the inverse of the crystal's electronic permittivity, and is half way between at 0.4 Å.", "At each structure's end our DFT code searched for a lower electronic state, with the net spin free. The atoms were held in that search, so it can miss a state that is lower only once they have moved. At a charge of +3 it found a state 4.31 eV lower, with a net moment of 2.0 μB, which isn't counted, since a carrier is in a band or a wide orbital there, which gains too much by exchange with itself in so small a cell.", "With r²SCAN, VASP also relaxed the states that are stable or nearly so in a larger supercell, of 96 atoms whose images lie 13.5 Å apart, and corrected them likewise. That changed their energies by +0.15 eV at +1, +0.22 eV at 0 and +0.23 eV at −1. In that cell they and the perfect crystal were last relaxed with four k-points in place of one, which by itself changed their energies by up to 0.12 eV. DD-RSH-CAM wasn't run in that cell, and its energies at those charges are given the same changes. Any other charge takes the change of the nearest one that was repeated.", "As the Fermi level rises through the gap, the defect's charge goes from +1 to 0, then −1. (+1/0) lies 0.05 eV above the valence-band top and 0.81 eV below the conduction-band bottom. (0/−1) lies 0.48 eV above the valence-band top and 0.38 eV below the conduction-band bottom.", "Counting from the valence-band top, the study from r²SCAN's energies, in HSE06's gap of 0.9 eV, has (+1/0) at 0.18 eV; (0/−1) at 0.69 eV. That puts (+1/0) 0.74 eV and (0/−1) 0.24 eV below HSE06's conduction-band bottom.", "At a charge of +1, with two unpaired electrons and 66% of the atoms' spin on one Mn, it has 4 Si at 2.54 Å, where Ge had 4 Si at 2.39 Å. At a charge of 0, with three unpaired electrons and 77% of the atoms' spin on one Mn, it has 4 Si at 2.51 Å, where Ge had 4 Si at 2.39 Å. At a charge of −1, with four unpaired electrons and 89% of the atoms' spin on one Mn, it has 4 Si at 2.47 to 2.50 Å, where Ge had 4 Si at 2.39 Å.", "In DD-RSH-CAM some of the charge is in a band at a charge of −3, so that state is left out.", "The defect's own relaxation in DD-RSH-CAM gained 0.72 eV at +3, 0.32 eV at +1, 0.22 eV at 0, 0.16 eV at −1 and 0.13 eV at −2.", "At a charge of −1 the defect can capture a hole from the valence-band top, which frees 0.48 eV. The atoms then move, by 1.9 amu^½ Å in mass-weighted distance, and give 0.09 eV to phonons, so the emission peaks at 0.38 eV. By the forces that set off that motion, the phonons' mean energy is 32 meV, and so the Huang–Rhys factor is 3.0. That makes the band 0.13 eV wide at half its height in the cold, and 0.17 eV at 300 K. The two states' parabolas cross 0.39 eV up, which is the classical barrier to capture without light. Any error in DD-RSH-CAM's gap passes into these energies. Stiff modes rule the phonons' mean energy, so the Huang–Rhys factor is a lower bound. This isn't the light of a transition within Mn's own d or f shells, which wasn't calculated. This hybrid's light, as it's calculated here, wasn't checked against measurement.", "Where Mn has a partly filled d or f shell, its levels are less sure, since its starting structures and spins come from semilocal functionals, and a hybrid too can misplace such a shell.", "The level (+1/0) lies so near the valence-band top that the charge +1 may not be stable."]}, "run_times": ["HSE06 single point, with a search for lower states, in our DFT code, 2 runs (48 atoms): 242 to 265 s each on 8 vCPUs (AMD EPYC, Intel Xeon).", "HSE06 relaxation, with a search for lower states, in our DFT code, 9 runs (48 atoms): 58 to 632 s each on 8 vCPUs (AMD EPYC, Intel Xeon).", "HSE06 band edges of the host in our DFT code, 2 runs (4 atoms): 7 to 11 s each on 16 vCPUs (AMD EPYC, Intel Xeon).", "HSE06 relaxation of the host's own cell in our DFT code (4 atoms): 11 s on 8 vCPUs (Intel Xeon).", "DD-RSH-CAM single point, with a search for lower states, in our DFT code, 2 runs (48 atoms): 125 to 188 s each on 8 vCPUs (AMD EPYC).", "DD-RSH-CAM relaxation, with a search for lower states, in our DFT code, 9 runs (48 atoms): 56 to 2,078 s each on 8 vCPUs (AMD EPYC, Intel Xeon).", "DD-RSH-CAM band edges of the host in our DFT code, 2 runs (4 atoms): 9 to 14 s each on 16 vCPUs (AMD EPYC, Intel Xeon).", "DD-RSH-CAM relaxation of the host's own cell in our DFT code (4 atoms): 11 s on 8 vCPUs (AMD EPYC).", "HSE06 single point of a reference in our DFT code, 2 runs (2 to 29 atoms): 18 to 716 s each on 8 vCPUs (AMD EPYC).", "r²SCAN single point, with a search for lower states, in our DFT code, 4 runs (48 atoms): 27 to 120 s each on 8 vCPUs (AMD EPYC, Intel Xeon).", "r²SCAN single point of a reference in our DFT code, 2 runs (2 to 29 atoms): 3 to 75 s each on 8 vCPUs (AMD EPYC)."]}